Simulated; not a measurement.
{"formula": "CuZn2MnS4", "space_group": "I-42m", "property": "lattice thermal conductivity", "of": {"temperature_K": 300}, "method": {"name": "the phonons' Boltzmann equation with three-phonon, four-phonon and isotope scattering but none by electrons or spins, and wave-like tunnelling between branches, on forces from r²SCAN", "program": "The DFT code, phono3py 4.13 and FourPhonon 1.3, with our own scripts for the force constants", "known_error": "In our test on six metals, against the lattice's part in published calculations that have the electrons' scattering, three came within 15% and three were about 2 to 4 times too high, and four carbides and nitrides that we checked for their high values were 4 to 9 times too high."}, "notes": ["The conductivity is a mean over directions, for the perfect lattice as it is at 0 K, whether or not that survives to this temperature.", "The force constants were fitted to the forces in 140 randomly displaced supercells, without the long-range forces of Born charges, which need a gap.", "The forces are those of the ferromagnetic state that was calculated, at 0 K. Heat that the spins carry is left out, and so is their scattering of phonons. That scattering would lower the lattice's part, above all where the spins are disordered.", "In r²SCAN the crystal has no gap, or one of under 0.1 eV. Heat that electrons carry, which is most of a good metal's, is left out, and so is their scattering of phonons. In our test, InAs, InSb and black phosphorus, whose calculated gaps are under 0.1 eV, came within 13% of their measured conductivities. Cu, TiC and θ-TaN came within 15% of the lattice's part in published calculations that have that scattering, but W was 4 times as high. Al was about 2 to 3.5 times as high as published even without it. TiN, HfN, TaC and NbC, which were checked for their high values, were 4 to 9 times as high as published lattice parts.", "The strongest bonds set the cubic forces' share, which says little of a loosely held atom.", "The carriers' medians are weighted by the heat that each mode carries, and that of the free path needn't be the product of the other two. These medians follow whichever modes still carry the heat, so more scattering can raise them.", "Branches are counted from the lowest at each wavevector.", "The phonons' mesh has 1,210 wavevectors, and a listed mode's share of the heat is that of all its equivalent wavevectors together. The modes nearest Γ also stand for the longer waves that the mesh misses, so their shares, and those of the lowest frequencies, depend on the mesh. The four-phonon rates are sampled at random, so the lifetime and share of a mode that is scattered mostly that way can be far off.", "Tunnelling between branches is in the conductivity, and is left out of the shares of the heat and of the medians.", "The crystal is taken as perfectly ordered, and any mixing of its elements on one kind of site, as in a solid solution, would usually lower the conductivity, and greatly if their masses differ widely.", "The heat capacity and the diffusivity too are the vibrations' alone.", "The supercells' electrons are smeared by 0.2 eV, which weakens any anomaly that comes from the Fermi surface.", "Wavevectors q are in the reciprocal axes of the conventional cell.", "The remaining notes are on the crystal's structure and ground state.", "Without a U, r²SCAN can turn an insulating sulfide or selenide with moments into a metal, as r²SCAN did GaV₄S₈ in our tests, though most such metals had no gap in HSE06 either.", "r²SCAN can give a metal moments that are too large, or that the real one lacks, and can choose the wrong order."], "caution": "Some of these results are doubtful; see the notes after them.", "structure": {"cell": {"a": 5.304, "c": 10.976}, "sites": [["Cu", "2a", 0, 0, 0], ["Zn", "4d", 0, 0.5, 0.25], ["Mn", "2b", 0, 0, 0.5], ["S", "8i", 0.2446, 0.2446, 0.1245]], "relaxed_in": "r²SCAN", "starting_structure": "a calculated one from the Alexandria database"}, "values": {"conductivity_W_per_m_K": 15, "conductivity_by_axis_W_per_m_K": {"a": 15, "b": 15, "c": 16}, "isotopically_pure_conductivity_W_per_m_K": 16, "conductivity_in_100_nm_grains_W_per_m_K": 6.0, "frequency_below_which_heat_is_carried_in_100_nm_grains_cm-1": {"50%": 61, "90%": 125}, "percent_of_heat_by_the_lowest_three_branches_in_100_nm_grains": 76, "lattice_thermal_diffusivity_mm2_per_s": 7.8, "isochoric_heat_capacity_MJ_per_m3_K": 1.95, "heat_carriers": {"median_free_path_nm": 190, "median_speed_km_per_s": 2.6, "median_lifetime_ps": 73, "percent_of_heat_capacity_that_carries_half_the_heat": 0.85}, "frequency_below_which_heat_is_carried_cm-1": {"50%": 45, "90%": 82}, "percent_of_heat_by_frequency_cm-1": {"0 to 20": 8, "20 to 40": 26, "40 to 60": 38, "60 to 80": 18, "80 to 100": 4, "100 to 120": 1, "120 to 140": 3, "over 140": 2}, "percent_of_heat_by_branch": {"1": 26, "2": 33, "3": 30, "4": 2, "5": 1, "6": 1, "7 to 24": 7}, "modes_that_carry_the_most_heat": [{"branch": 3, "at": "q = (1/11, 0, 1/5)", "equivalent_wavevectors": 8, "frequency_cm-1": 44, "speed_km_per_s": 5.1, "lifetime_ps": 120, "percent_of_heat": 6.2}, {"branch": 3, "at": "q = (1/11, 0, 0)", "equivalent_wavevectors": 4, "frequency_cm-1": 27, "speed_km_per_s": 4.7, "lifetime_ps": 200, "percent_of_heat": 4.7}, {"branch": 3, "at": "q = (1/11, 1/11, 1/5)", "equivalent_wavevectors": 8, "frequency_cm-1": 55, "speed_km_per_s": 5.2, "lifetime_ps": 91, "percent_of_heat": 4.0}, {"branch": 3, "at": "q = (1/11, 1/11, 0)", "equivalent_wavevectors": 4, "frequency_cm-1": 42, "speed_km_per_s": 5.0, "lifetime_ps": 140, "percent_of_heat": 3.3}, {"branch": 3, "at": "q = (0, 0, 1/5)", "equivalent_wavevectors": 2, "frequency_cm-1": 31, "speed_km_per_s": 5.0, "lifetime_ps": 170, "percent_of_heat": 2.5}, {"branch": 2, "at": "q = (1/11, 0, 0)", "equivalent_wavevectors": 4, "frequency_cm-1": 17, "speed_km_per_s": 3.0, "lifetime_ps": 240, "percent_of_heat": 2.2}, {"branch": 2, "at": "q = (1/11, 0, 1/5)", "equivalent_wavevectors": 8, "frequency_cm-1": 24, "speed_km_per_s": 2.9, "lifetime_ps": 140, "percent_of_heat": 2.2}, {"branch": 2, "at": "q = (2/11, 1/11, 2/5)", "equivalent_wavevectors": 16, "frequency_cm-1": 44, "speed_km_per_s": 2.6, "lifetime_ps": 78, "percent_of_heat": 1.5}], "heat_capacity_weighted_anharmonic_linewidth_percent_of_frequency": 1.9, "cubic_forces_at_classical_thermal_displacements_percent_of_harmonic": 24, "four_phonon_percent_of_heat_carrying_phonons_scattering": 23, "tunnelling_percent_of_conductivity": 1}, "ground_state": {"method": "r²SCAN", "program": "dft", "energy_above_hull_meV_per_atom": 37, "magnetic_order": "ferromagnetic"}, "notes_on_the_results": {"notes": ["Its phonons live so long that scattering by electrons, which is left out, may well dominate. So the conductivity may be several times too high, and fall too fast with temperature.", "The conductivity would be 31% higher without four-phonon scattering, and 1% higher in the relaxation-time approximation.", "Our own correction for the longest sound waves, which phono3py's mesh samples poorly, gives 13% of the conductivity.", "The grains' walls are taken to scatter every phonon. The conductivity in grains includes 0.17 W/(m K) of tunnelling, which was calculated again with the walls' scattering added to the modes' widths.", "By the fitted force constants, the lowest optical mode at Γ is 91 cm⁻¹, moving the atoms mostly perpendicular to c, with 39% of its kinetic energy on Zn, 38% on Cu and 17% on S; and the lowest mode of the waves that double the cell, at q = (1/2, 1/2, 0), is 62 cm⁻¹, with 45% of its kinetic energy on Zn, 25% on S and 22% on Cu. A mode can be low because its atoms are heavy, so these shares needn't show which atom is held most loosely.", "A separate calculation of its harmonic spectrum, by frozen waves, found no imaginary mode at its own wavevectors.", "The remaining notes are on the crystal's structure and ground state.", "The Mn ions lie on a symmetry axis and, by a rough count from the net moment, may have their d level partly filled. Uniform strains that split it led to no clearly lower state, but no run started from a Jahn–Teller distortion that alternates from ion to ion. So r²SCAN could have missed a gap that needs such a distortion, or an order of the orbitals or charges."]}, "run_times": {"this_property": ["Drawing of randomly displaced supercells: 2 s on 4 vCPUs (Intel Xeon).", "r²SCAN single point, 144 runs (spin-polarised): from 17 s (24 atoms, 40 k-points) to 2.2 min (40 atoms, 24 k-points) on 16 vCPUs, summing to 1.9 h.", "phono3py and FourPhonon, phonon Boltzmann transport with three-phonon scattering and randomly sampled four-phonon processes, after a fit of force constants to given forces (8 atoms, 1,210 three-phonon q-points): 3.3 min on 16 vCPUs (Intel Xeon).", "Together these used 31 vCPU-hours."]}}